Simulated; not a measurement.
{"molecule": "AsFBr2", "what": "The cross section and rate for the ionisation of dibromofluoroarsine by electrons, with its polarisability, in the gas", "formula": "AsBr2F", "about": "Each species is calculated as one molecule in vacuum, in its lowest form found. Molecules are chosen to fill series, and some have never been made.", "series": ["The ions of MFBr2, in the gas", "The ions of AsBr2X, in the gas", "The ions of AsFX2, in the gas", "The ions of AsF₃₋ₙBrₙ, in the gas", "The ions of AsFBrₙ, in the gas"], "method": {"structure": "The lowest form found of the neutral, a singlet, from starts that the learned potential OrbMol-v2 proposed. It was relaxed in ωB97X-D3(BJ), in PySCF.", "cross_section": "The binary-encounter-Bethe (BEB) model of Kim and Rudd (Phys. Rev. A 50, 3954), a formula with no fitted constant, on the binding and kinetic energies of Hartree–Fock orbitals from PySCF 2.15.1. Those are in def2-TZVP. The level with the largest share (93%) of the orbital that ωB97X-D3(BJ)'s ion lacks is moved to ωB97M-V's vertical ionisation energy, as is any that lies above that, and the others keep Hartree–Fock's energies, which are often too deep. The rates depend strongly on those levels, so they're rougher than the peak. It's the total over all the ions that a collision gives, but leaves out excitation followed by autoionisation. Orbitals of like energies are listed together. Atoms beyond Ne have that basis uncontracted, and SBKJC core potentials, after Huo and Kim (Chem. Phys. Lett. 319, 576). Ionisation from those cores is left out.", "on_G₀W₀'s_levels": "The same sum, on ωB97X-D3(BJ)'s orbitals in that basis, with their binding energies from PySCF's G₀W₀ (density-fitted, by analytic continuation), and with no level moved. Each estimates a band of the photoelectron spectrum, without spin–orbit coupling, though beyond about 20 eV a real band often breaks up into satellites. Levels that DFT puts deeper than 40 eV only keep DFT's energies, and are marked so. A level's make-up is Löwdin's, in the free atoms' orbitals.", "dipole_and_polarisability": "ωB97M-V without its VV10 term, in PySCF, with all electrons in x2c-TZVPPall and diffuse functions. The polarisability is the electronic part alone, from the dipole in small static fields."}, "checks_against_measurements": ["On 13 measured peak cross sections of main-group molecules (etchants, CO2 and halides of Si, Ga, Ge and Sn), BEB on Hartree–Fock's levels is off by a mean of 1.54 Å² (20.6%), and it misses the limits that were set beforehand (20% in values, 50% in their differences, and 85% of those with the right sign). Its mean signed error is -9.8%, and its largest is 3.71 Å². Its differences between related molecules are 38% off, and 10 of the 11 that are clearly not zero have the right sign. On those 13, BEB on G₀W₀'s levels is off by 22.7%, and misses the limits too. On 7 more (alcohols, oxides of nitrogen and C2H2), which are too few to judge, the two are off by 12.5% and 20.6%, or 16.1% and 19.5% with a rough value for SiMe4.", "The rates, and the cross sections away from the peak, aren't checked.", "On 240 measured photoelectron bands up to 20 eV, of 50 small closed-shell molecules with no metal (matched in order), G₀W₀ is off by a mean of 0.24 eV (1.6%) and at most 1.0 eV, which passes the limit of 3% that was set beforehand. On 58 measured first bands of closed shells, many with heavy atoms, G₀W₀ is off by a mean of 0.15 eV (1.3%) and at most 0.5 eV, which passes the limit of 3% that was set beforehand. Radicals' aren't checked.", "On 16 measured polarisabilities (of hydrides, halides, three metallocenes and OsO4), ωB97M-V is off by a mean of 0.31 Å³ (3.6%), which passes the limit of 6% that was set beforehand, as do its trends. It had no case like this one, so this counts as unchecked."], "vertical_ionisation_energy_eV": {"ωB97M-V": 10.51, "PBE0-D3(BJ)": 10.37, "r²SCAN-D4": 10.28, "B2GP-PLYP-D3(BJ)": 10.46, "CCSD(T)": 10.53}, "Hartree–Fock_orbitals_[binding_eV,kinetic_eV,electrons]": [[10.9, 21.3, 2, "moved to the ionisation energy"], [11.4, 19.4, 2], [11.9, 19.2, 2], [12.4, 19.7, 2], [13.3, 18.9, 2], [14.0, 22.9, 2], [17.5, 49.7, 2], [18.5, 76.9, 4], [22.7, 37.0, 2], [28.4, 13.5, 2], [29.5, 12.9, 2], [43.4, 101.7, 2], [715.8, 1013.4, 2]], "BEB_cross_section_Å²": {"12 eV": 0.304, "15 eV": 1.93, "20 eV": 4.67, "30 eV": 8.28, "50 eV": 11.0, "70 eV": 11.5, "100 eV": 11.0, "200 eV": 8.55, "500 eV": 4.95, "1000 eV": 2.98}, "its_peak": {"eV": 69, "Å²": 11.5}, "BEB_rate_coefficient_for_Maxwellian_electrons_m³_per_s": {"kT = 2 eV": {"value": 2.6e-16, "with_the_methods'_highest_and_lowest_ionisation_energies": [2.6e-16, 2.8e-16]}, "kT = 3 eV": {"value": 2.4e-15, "with_the_methods'_highest_and_lowest_ionisation_energies": [2.4e-15, 2.5e-15]}, "kT = 5 eV": {"value": 1.6e-14, "with_the_methods'_highest_and_lowest_ionisation_energies": [1.6e-14, 1.7e-14]}, "kT = 10 eV": {"value": 8.4e-14, "with_the_methods'_highest_and_lowest_ionisation_energies": [8.4e-14, 8.5e-14]}}, "on_G₀W₀'s_levels": {"G₀W₀_levels_[binding_eV,kinetic_eV,electrons,make-up]": [[10.6, 23.4, 2, "63% Br 4p"], [10.8, 19.5, 2, "100% Br 4p"], [11.2, 20.4, 2, "98% Br 4p"], [11.7, 22.0, 2, "90% Br 4p"], [12.5, 24.0, 2, "68% Br 4p"], [13.2, 33.0, 2, "61% Br 4p, 21% F 2p"], [15.9, 68.0, 4, "78% F 2p"], [16.1, 56.9, 2, "57% F 2p"], [20.3, 31.0, 2, "43% As 4s, 22% F 2p"], [24.6, 13.7, 2, "90% Br 4s"], [25.5, 13.5, 2, "73% Br 4s"], [36.8, 101.0, 2, "87% F 2s"], [674.1, 1012.9, 2, "100% F 1s", "DFT's"]], "BEB_cross_section_Å²": {"12 eV": 0.486, "15 eV": 2.36, "20 eV": 5.38, "30 eV": 9.34, "50 eV": 12.3, "70 eV": 12.7, "100 eV": 12.1, "200 eV": 9.41, "500 eV": 5.43, "1000 eV": 3.26}, "its_peak": {"eV": 68, "Å²": 12.7}, "BEB_rate_coefficient_for_Maxwellian_electrons_m³_per_s": {"kT = 2 eV": 3.3e-16, "kT = 3 eV": 2.9e-15, "kT = 5 eV": 1.9e-14, "kT = 10 eV": 9.5e-14}, "agreement": "Its first level, at 10.62 eV, is within 1% of ωB97M-V's vertical ionisation energy without its spin–orbit shift. Its peak is 11% above that on Hartree–Fock's levels, and its rate at kT = 3 eV is 21% above theirs."}, "in_ωB97M-V": {"dipole_moment_D": 1.77, "mean_polarisability_Å³": 11.3}, "atoms_in_ωB97X-D3(BJ)_Å": "As 0.000 0.000 0.000; F 0.123 1.166 -1.276; Br 1.370 1.074 1.516; Br 1.502 -1.530 -0.856", "run_times": ["ωB97X-D3(BJ) relaxations of a neutral species, with its vibrations, and its single points in four functionals and with spin–orbit coupling, and its ions at that structure, its Hartree–Fock orbitals and its dipole in small fields, in PySCF (4 atoms): 613 s on 4 vCPUs (AMD EPYC).", "ωB97X-D3(BJ) single points of a neutral and its cation, with the neutral's Hartree–Fock orbitals and G0W0 levels, in PySCF (4 atoms): 84 s on 4 vCPUs (Intel Xeon)."]}